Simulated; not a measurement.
{"material": "amorphous SiO₂/largely crystalline HfO₂ with an oxide layer of 75% Zr and 25% Pm", "family": "dipole layers between amorphous silica and largely crystalline hafnia", "design": {"dopant": "Zr", "codopant": "Pm", "share": 25}, "added_cations_1e14_per_cm2": {"Pm": 1.81, "Zr": 5.44}, "method": "Learned potentials made this structure. NEP89 quenched the two films, and PET-MAD relaxed them, and then, with every mass set to 25 u, melted the middle of the stack at 5000 K, held it at 3200 K for 4.5 ps, cooled it to 1400 K in 9 ps and then to 100 K, and relaxed it. r²SCAN in our DFT code at 500 eV (PAW, Γ point, dipole correction) then relaxed it for up to 12 steps, towards 0.12 eV/Å. Atoms tagged 0 stayed where the potentials put them, and those tagged 2 moved as one body. The undoped stacks' and crystalline oxides' values were calculated beforehand in our DFT code, with the same PAW files. A threshold shift is the vacuum step of a blank, which is the same stack with a layer of HfO₂, less this stack's. The learned potential is poor for open 4f shells, so it melted La in place of Pm, and only the DFT relaxation tells the two apart. There Pm is trivalent, with its 4f electrons held in the core, so their levels are left out of the gap.", "check_against_measurements": "This method missed its check: for six elements, differences between mean shifts were 0.32 V off, where 0.25 was allowed and predicting no change gives 0.44. That supports a large change's direction, and not its size. The other quantities are unchecked. No measured shift was compared for Pm. No measured shift was compared for Zr.", "limits": "There is no silicon channel, gate metal or fixed charge, and the layer was put at the interface by hand. The potentials have no explicit long-range electrostatics. PET-MAD's energies favour large dipoles more than r²SCAN's do, so it probably exaggerates differences between layers. The slab's free faces can set its gap. The melt's height is fixed by an assumed volume for each oxide, which the added thickness mostly repeats.", "note": "This is one small glass. Its step scatters from glass to glass by 0.6 to 1.2 V, depending on the layer, so only the mean of many is a prediction. A state's shares are as our DFT code divides it among the atoms, and another division would give other shares.", "caution": "Some of these results are doubtful; see the notes after them.", "zero_of_the_shifts": "The blank only adds HfO₂ to HfO₂, which should shift nothing, yet its vacuum step lies 0.26 ± 0.05 V from that of the stack with no layer, for an unknown cause. So the zero of these shifts is unsure by about that much, and those from the blank were mostly more negative than the measured ones. This layer's mean shift is negative from the blank and positive from the stack with no layer, so the calculation doesn't show which way it moves a threshold.", "threshold_shift_of_all_cells_V": {"mean": -0.224, "standard_error": 0.069, "cells": 126, "mean_from_the_stack_with_no_layer": 0.037}, "r2SCAN": {"vacuum_step_hafnia_less_silica_eV": -1.694, "slab_gap_eV": 3.615, "highest_filled_state_shares": {"Si": 0.03, "O": 0.96, "Hf": 0.0, "Zr": 0.0, "Pm": 0.02}, "lowest_empty_state_shares": {"Si": 0.0, "O": 0.38, "Hf": 0.19, "Zr": 0.41, "Pm": 0.01}, "threshold_shift_V": -0.089, "largest_force_left_eV_per_angstrom": 0.113, "dopants": {"Pm": {"effective_coordination_number": 4.88, "oxygen_bond_angstrom": 2.337, "share_of_its_oxygens_on_Si": 0.56, "share_of_its_oxygens_on_Hf": 0.33}, "Zr": {"effective_coordination_number": 5.67, "oxygen_bond_angstrom": 2.099, "share_of_its_oxygens_on_Si": 0.29, "share_of_its_oxygens_on_Hf": 0.79}}, "Si_O_Si_bridges": 41, "oxygens_on_one_Si": 14, "O_O_bonds": 0}, "structure_from_the_learned_potentials": {"cell_angstrom": [10.5, 10.5, 29.0], "elements": "Si Si Si O O Si O Si O O O O O Si O Si O Si O O O Si O O Si O O O O O Si Si Si O Si Si O Si O O O O Si O Si O O O O O Si Si O O O Si Si O O O Si O O Si O O O O O O O O O O Hf O Hf Hf Hf O O Hf O O O O O O Hf Hf O Hf Hf O O Hf Hf O O Hf Hf Hf O O O Hf O Hf O Hf Hf O O O O O Hf O O Hf O O O O O O O O O O Hf O O O O O Hf O O Hf O O O Hf O Zr O O O O Zr O Zr O Zr O O O Zr Pm O O O Zr O O Pm", "tags": "01111111100001010101110111110010001100111110011111000000000100001001011121112222112112211221212212122121211122121112112211112121121122212122222111111111111111111111111", "positions_angstrom": [[6.223, 4.49, 6.421], [5.367, 4.624, 9.237], [9.316, 1.624, 10.54], [3.542, 1.811, 12.142], [0.836, 0.598, 16.528], [2.475, 5.148, 10.058], [1.067, 4.824, 9.299], [1.107, 7.129, 11.938], [10.226, 8.957, 14.823], [4.187, 0.811, 5.77], [7.568, 8.087, 5.872], [6.368, 3.982, 7.949], [7.666, 4.291, 5.673], [5.42, 8.804, 13.472], [9.73, 7.758, 7.353], [3.709, 0.294, 11.574], [4.166, 2.169, 7.964], [8.609, 2.678, 13.435], [9.373, 4.705, 7.607], [10.495, 0.483, 10.33], [1.8, 10.436, 13.911], [1.29, 8.967, 14.344], [4.89, 8.663, 6.225], [1.749, 7.801, 13.321], [9.293, 9.044, 16.152], [5.96, 5.99, 9.924], [8.182, 6.984, 10.507], [6.58, 9.07, 10.324], [3.679, 10.112, 8.064], [10.27, 10.38, 7.081], [7.222, 10.231, 9.341], [9.988, 9.17, 8.094], [6.169, 7.696, 6.681], [6.127, 0.39, 8.246], [6.819, 7.455, 9.828], [4.191, 3.243, 11.619], [9.416, 6.224, 5.323], [9.2, 7.764, 5.818], [9.631, 3.038, 9.771], [3.749, 5.073, 9.015], [4.601, 0.113, 16.331], [0.399, 8.439, 11.231], [0.971, 9.663, 10.296], [8.571, 9.499, 8.772], [10.389, 3.931, 8.62], [6.344, 7.778, 12.7], [7.872, 1.017, 10.117], [9.214, 1.971, 12.109], [2.218, 6.553, 10.874], [8.402, 10.479, 16.314], [9.216, 4.729, 5.977], [3.746, 9.859, 6.444], [6.428, 7.874, 8.304], [5.076, 3.48, 5.815], [2.205, 9.547, 5.903], [0.645, 10.102, 5.747], [0.906, 2.618, 6.078], [0.977, 9.071, 8.715], [0.717, 1.18, 5.275], [5.198, 3.404, 10.33], [3.995, 2.358, 6.344], [5.842, 6.102, 6.382], [2.51, 2.918, 5.952], [4.596, 0.791, 8.727], [4.636, 0.657, 10.304], [0.59, 2.769, 7.698], [10.373, 3.712, 5.401], [2.397, 10.09, 10.938], [10.183, 8.895, 5.052], [9.954, 2.748, 14.424], [2.654, 6.54, 18.183], [2.813, 4.078, 11.266], [9.813, 4.768, 22.126], [6.508, 1.002, 18.029], [6.258, 7.738, 15.954], [4.708, 7.166, 17.091], [1.064, 0.633, 22.419], [6.313, 8.541, 23.516], [2.809, 3.294, 23.518], [6.313, 10.015, 22.126], [2.824, 4.023, 18.484], [9.726, 2.288, 19.946], [6.313, 2.042, 21.933], [0.876, 1.012, 20.202], [6.438, 8.935, 17.964], [4.561, 1.998, 23.891], [1.063, 2.003, 23.891], [4.811, 0.783, 20.126], [8.31, 4.834, 18.516], [9.813, 3.296, 23.518], [2.814, 10.018, 22.132], [9.888, 7.417, 19.808], [6.31, 3.293, 23.517], [2.801, 9.222, 18.414], [1.063, 7.251, 23.891], [9.816, 8.545, 23.52], [6.29, 2.154, 19.799], [2.813, 2.045, 21.932], [8.17, 8.657, 19.852], [4.563, 0.631, 22.417], [4.561, 5.879, 22.411], [8.098, 10.183, 18.516], [6.316, 7.291, 21.929], [9.638, 1.144, 18.296], [8.059, 1.998, 23.889], [4.62, 10.11, 18.483], [6.382, 9.562, 14.636], [4.499, 5.417, 18.379], [8.064, 7.248, 23.884], [1.062, 5.884, 22.415], [6.444, 7.49, 19.787], [1.059, 4.445, 23.944], [3.429, 5.462, 14.256], [2.173, 8.717, 15.712], [1.364, 5.862, 16.013], [4.561, 4.439, 23.939], [1.134, 5.083, 17.992], [1.089, 6.216, 20.211], [9.819, 2.047, 21.934], [2.814, 8.543, 23.518], [2.903, 2.386, 15.359], [8.006, 4.138, 13.204], [0.902, 8.782, 19.895], [8.007, 0.85, 20.244], [8.061, 4.44, 23.94], [10.311, 3.934, 19.112], [9.815, 10.018, 22.131], [8.163, 6.147, 20.301], [0.793, 3.507, 16.661], [6.312, 4.765, 22.126], [2.702, 7.705, 19.85], [7.915, 3.401, 19.894], [4.564, 7.246, 23.884], [2.812, 7.294, 21.931], [9.824, 7.297, 21.932], [5.317, 3.477, 18.665], [8.062, 5.88, 22.413], [2.942, 1.107, 17.946], [2.81, 4.767, 22.129], [8.063, 0.629, 22.418], [4.565, 9.688, 23.943], [8.062, 9.69, 23.943], [1.065, 9.693, 23.948], [2.641, 0.451, 15.662], [5.031, 3.785, 12.863], [9.864, 2.241, 16.405], [0.148, 5.98, 12.537], [4.695, 8.581, 19.876], [6.463, 5.966, 15.059], [6.574, 5.995, 18.335], [1.135, 10.445, 18.534], [8.412, 3.466, 17.05], [3.838, 2.779, 17.194], [5.553, 2.692, 15.832], [5.245, 4.446, 14.693], [4.485, 9.857, 12.651], [7.582, 1.719, 14.267], [4.138, 4.751, 16.458], [3.136, 6.839, 15.773], [8.187, 6.358, 12.655], [4.565, 6.131, 20.248], [8.265, 7.832, 16.019], [4.569, 7.979, 14.623], [6.503, 0.879, 15.71], [9.789, 6.222, 18.158], [9.874, 9.06, 17.728], [1.42, 4.281, 14.302]]}, "structure_after_r2SCAN": {"cell_angstrom": [10.5, 10.5, 29.0], "elements": "Si Si Si O O Si O Si O O O O O Si O Si O Si O O O Si O O Si O O O O O Si Si Si O Si Si O Si O O O O Si O Si O O O O O Si Si O O O Si Si O O O Si O O Si O O O O O O O O O O Hf O Hf Hf Hf O O Hf O O O O O O Hf Hf O Hf Hf O O Hf Hf O O Hf Hf Hf O O O Hf O Hf O Hf Hf O O O O O Hf O O Hf O O O O O O O O O O Hf O O O O O Hf O O Hf O O O Hf O Zr O O O O Zr O Zr O Zr O O O Zr Pm O O O Zr O O Pm", "tags": "01111111100001010101110111110010001100111110011111000000000100001001011121112222112112211221212212122121211122121112112211112121121122212122222111111111111111111111111", "positions_angstrom": [[6.223, 4.49, 6.421], [5.365, 4.663, 9.2], [9.291, 1.663, 10.52], [3.487, 1.93, 12.036], [1.072, 1.023, 16.164], [2.489, 5.239, 9.997], [1.066, 4.833, 9.308], [1.262, 7.312, 11.868], [10.532, 9.314, 14.589], [4.187, 0.811, 5.77], [7.568, 8.087, 5.872], [6.368, 3.982, 7.949], [7.666, 4.291, 5.673], [5.759, 9.208, 13.343], [9.73, 7.758, 7.353], [3.688, 0.398, 11.536], [4.166, 2.169, 7.964], [8.892, 3.114, 13.268], [9.373, 4.705, 7.607], [10.496, 0.554, 10.309], [2.086, 10.741, 13.597], [1.588, 9.291, 14.105], [4.89, 8.663, 6.225], [2.028, 8.067, 13.134], [9.602, 9.411, 15.914], [5.938, 6.02, 9.916], [8.195, 6.994, 10.481], [6.56, 9.069, 10.309], [3.679, 10.112, 8.064], [10.27, 10.38, 7.081], [7.218, 10.232, 9.336], [9.988, 9.17, 8.094], [6.169, 7.696, 6.681], [6.127, 0.39, 8.246], [6.818, 7.459, 9.82], [4.19, 3.332, 11.56], [9.416, 6.224, 5.323], [9.2, 7.764, 5.818], [9.598, 3.067, 9.748], [3.748, 5.113, 8.949], [4.834, 0.617, 16.112], [0.397, 8.549, 11.224], [0.977, 9.748, 10.254], [8.571, 9.499, 8.772], [10.389, 3.931, 8.62], [6.802, 8.158, 12.782], [7.862, 1.008, 10.135], [9.178, 2.07, 12.077], [2.26, 6.696, 10.73], [8.686, 10.8, 16.094], [9.216, 4.729, 5.977], [3.746, 9.859, 6.444], [6.428, 7.874, 8.304], [5.076, 3.48, 5.815], [2.205, 9.547, 5.903], [0.645, 10.102, 5.747], [0.906, 2.618, 6.078], [0.977, 9.071, 8.715], [0.717, 1.18, 5.275], [5.172, 3.44, 10.266], [3.995, 2.358, 6.344], [5.842, 6.102, 6.382], [2.51, 2.918, 5.952], [4.596, 0.791, 8.727], [4.655, 0.724, 10.29], [0.59, 2.769, 7.698], [10.373, 3.712, 5.401], [2.418, 10.15, 10.866], [10.183, 8.895, 5.052], [10.346, 3.403, 13.995], [2.93, 6.951, 17.887], [2.85, 4.265, 11.288], [10.124, 5.285, 21.806], [6.832, 1.441, 17.745], [6.608, 7.994, 15.77], [4.998, 7.56, 16.888], [1.374, 1.15, 22.099], [6.623, 9.059, 23.196], [3.119, 3.812, 23.198], [6.623, 10.532, 21.807], [3.11, 4.445, 18.169], [10.024, 2.762, 19.616], [6.623, 2.56, 21.614], [1.164, 1.498, 19.885], [6.729, 9.377, 17.711], [4.871, 2.516, 23.571], [1.373, 2.52, 23.571], [5.104, 1.273, 19.816], [8.632, 5.321, 18.219], [10.123, 3.814, 23.199], [3.124, 10.535, 21.813], [10.208, 7.903, 19.48], [6.62, 3.811, 23.198], [3.092, 9.675, 18.106], [1.373, 7.768, 23.572], [10.126, 9.063, 23.2], [6.606, 2.625, 19.491], [3.124, 2.563, 21.613], [8.475, 9.127, 19.573], [4.873, 1.149, 22.098], [4.871, 6.397, 22.092], [8.419, 10.629, 18.243], [6.626, 7.809, 21.609], [9.933, 1.613, 17.964], [8.369, 2.516, 23.57], [4.894, 10.553, 18.219], [6.644, 10.179, 14.356], [4.782, 5.826, 18.099], [8.374, 7.766, 23.565], [1.372, 6.402, 22.096], [6.738, 7.962, 19.459], [1.369, 4.963, 23.625], [3.814, 5.915, 13.975], [2.495, 9.117, 15.458], [1.678, 6.283, 15.707], [4.872, 4.957, 23.62], [1.408, 5.486, 17.648], [1.387, 6.72, 19.928], [10.129, 2.565, 21.615], [3.124, 9.061, 23.198], [3.148, 2.807, 15.068], [8.032, 4.426, 12.965], [1.212, 9.273, 19.602], [8.318, 1.335, 19.938], [8.371, 4.958, 23.621], [10.621, 4.427, 18.856], [10.126, 10.535, 21.812], [8.467, 6.633, 19.977], [1.015, 3.92, 16.332], [6.622, 5.282, 21.806], [2.983, 8.169, 19.524], [8.208, 3.882, 19.58], [4.874, 7.764, 23.565], [3.122, 7.812, 21.612], [10.134, 7.814, 21.612], [5.604, 3.902, 18.351], [8.372, 6.397, 22.094], [3.134, 1.56, 17.646], [3.12, 5.285, 21.81], [8.373, 1.147, 22.098], [4.875, 10.206, 23.623], [8.372, 10.207, 23.624], [1.375, 10.211, 23.628], [2.886, 0.871, 15.352], [5.075, 3.81, 12.784], [10.034, 2.653, 15.982], [0.352, 6.191, 12.581], [4.981, 9.047, 19.6], [6.842, 6.266, 14.845], [6.91, 6.478, 17.965], [1.412, 10.922, 18.223], [8.75, 3.931, 16.799], [4.098, 3.19, 16.903], [5.828, 3.083, 15.554], [5.543, 4.806, 14.408], [4.612, 10.017, 12.532], [8.256, 2.28, 14.53], [4.447, 5.154, 16.165], [3.459, 7.233, 15.523], [8.464, 6.623, 12.62], [4.917, 6.591, 19.932], [8.597, 8.183, 15.774], [4.965, 8.39, 14.533], [6.778, 1.294, 15.558], [10.119, 6.684, 17.841], [10.198, 9.458, 17.485], [1.783, 4.666, 14.118]]}, "notes_on_the_results": {"known_limit": "Where our DFT code holds a lanthanide's 4f shell in the core, it uses pslibrary's PAW files with an added f projector. That projector was set by agreement with VASP, so a repeat in VASP isn't wholly independent. "}, "run_times": ["melt and quench of 2 cells with the learned potential PET-MAD, 64 runs (167 atoms): 2,367 to 5,759 s each on 4 vCPUs (AMD EPYC, Intel Xeon).", "r²SCAN relaxation in our DFT code, 127 runs (167 atoms): 127 to 958 s each on 16 vCPUs (AMD EPYC, Intel Xeon).", "HSE06 single point in our DFT code, 4 runs (167 atoms): 510 to 1,216 s each on 16 vCPUs (AMD EPYC, Intel Xeon)."]}